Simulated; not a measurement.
{"formula": "Pm2TbIn3Se6", "space_group": "C2/m", "property": "relaxed structure and formation energy", "method": {"name": "r²SCAN+rVV10", "program": "our DFT code"}, "notes": ["A learned potential took the relaxation's first steps, and DFT finished it. No distortion of lower symmetry was looked for, except any that an order of spins or orbitals brings, so the crystal may be unstable against one.", "The hull is built from a list of measured and predicted phases of these elements, in the same method. Most of those were relaxed by a learned potential and then loosely by DFT, which in a few left the potential's cell as it was.", "The density takes Pm's mass number as 145.", "A label such as In1 counts that element's sites, in the structure's order.", "Our list of phases has no other structure of this formula, so none was compared.", "Pm and Tb are calculated as trivalent, with their 4f electrons held in the core, so those moments and levels are left out. Their PAW files are pslibrary's, regenerated with an added f projector that was set by agreement with VASP.", "Holding 4f in the core leaves false steps in formation energy from one lanthanide to the next. The energy above the hull mostly cancels these steps. A frozen 4f shell overstates the lanthanides' contraction. In our r²SCAN tests against measured cells, insulators' volumes were typically 2% too large with Pr or Nd and 1 to 2% too small with Dy to Tm, against 0.5% too large with Y, La or Lu.", "Promethium has no stable isotope, so this crystal is radioactive."], "caution": "Some of these results are doubtful; see the notes after them.", "values": {"formation_energy_eV_per_atom": -1.489, "energy_above_hull_meV_per_atom": 64, "band_gap_eV": 0.72, "gap_is_direct": false, "least_direct_gap_eV": 1.43, "density_g_per_cm3": 6.06, "volume_Å3_per_atom": 28.95, "magnetic_order_without_4f_moments": "none", "dimensions_of_bonding": 3, "is_polar": false, "nearest_neighbours_Å": {"Tb–Se": 2.88, "Pm–Se": 2.93, "In–Se": 3.24}, "neighbours": {"Pm": "6 Se (4 at 2.93 and 2 at 2.94 Å) [PmSe₆ octahedron]", "Tb": "6 Se (4 at 2.88 and 2 at 2.89 Å) [TbSe₆ octahedron]", "In1": "6 Se (4 at 3.24 and 2 at 3.28 Å) [InSe₆ octahedron, angles 78 to 102°]", "In2": "6 Se (4 at 3.24 and 2 at 3.29 Å) [InSe₆ octahedron, angles 78 to 101°]", "Se1": "1 Tb at 2.89 Å, 2 Pm at 2.94 Å and 3 In (2 at 3.24 and 1 at 3.28 Å)", "Se2": "1 Tb at 2.88 Å, 2 Pm at 2.93 Å and 3 In (2 at 3.24 and 1 at 3.29 Å)"}, "lowest_mixture_of_other_formulas": [{"formula": "Pm2Se3", "space_group": "Pnma", "share_of_atoms": 0.417, "formation_energy_eV_per_atom": -2.23, "structure_is_from": "the Materials Project"}, {"formula": "InSe", "space_group": "R3m", "share_of_atoms": 0.25, "formation_energy_eV_per_atom": -0.654, "structure_is_from": "the Materials Project"}, {"formula": "Tb2Se3", "space_group": "Pnma", "share_of_atoms": 0.208, "formation_energy_eV_per_atom": -2.213, "structure_is_from": "the Materials Project"}, {"formula": "In", "share_of_atoms": 0.125}], "energy_above_that_mixture_meV_per_atom": 64}, "structure": {"cell": {"a": 7.236, "b": 12.528, "c": 8.033, "beta": 107.47}, "sites": [["Pm", "4g", 0, 0.3334, 0], ["Tb", "2a", 0, 0, 0], ["In", "2d", 0, 0.5, 0.5], ["In", "4h", 0, 0.1675, 0.5], ["Se", "4i", 0.2556, 0, 0.7843], ["Se", "8j", 0.2347, 0.1636, 0.2137]], "relaxed_in": "r²SCAN+rVV10", "before_relaxation": {"source": "a calculated one from the Alexandria database", "space_group": "C2/m", "cell": {"a": 7.325, "b": 12.687, "c": 8.105, "beta": 107.52}, "sites": [["Pm", "4g", 0, 0.3334, 0], ["Tb", "2a", 0, 0, 0], ["In", "2d", 0, 0.5, 0.5], ["In", "4h", 0, 0.1678, 0.5], ["Se", "4i", 0.2566, 0, 0.7865], ["Se", "8j", 0.2345, 0.1639, 0.2118]]}}, "notes_on_the_results": {"notes": ["Through its 6 Se, Pm shares edges with 3 Pm, 3 Tb and 6 In, and corners with 6 In. Through its 6 Se, Tb shares edges with 6 Pm and 6 In, and corners with 6 In. Through its 6 Se, each In shares edges with 4 Pm, 2 Tb and 6 In, and corners with 4 Pm and 2 Tb.", "The formation energy is relative to double hcp Pm, hcp Tb (taken without spin, though weak 5d moments would lower that metal by about 20 meV per atom in r²SCAN with 4f frozen), fcc In and trigonal Se.", "No moments survive from a start with parallel spins.", "The band gap is indirect, from the zone-boundary point k = (0, 0, 0.5) to the zone-boundary point k = (0.5, 0.5, −0.5). The least direct gap lies at a point near k = (0, 0.11, 0.5). Here k is in the reciprocal axes of the conventional cell.", "At its size, the gap in r²SCAN+rVV10 is typically 20 to 40% too narrow, by our tests, and can be under half the real one."], "on_the_method": {"known_error": "On compounds with a large volume per atom in our tests, it missed measured formation enthalpies by 0.06 eV per atom and volumes by 1.7% on average. Its competing phases and elements may have used any of our builds. Put on one zero, their energies agreed within 0.13 meV per atom in nine of ten, but about one magnetic run in fifty ended in another state."}}, "run_times": {"relaxation_and_ground_state": ["The learned potential PET-OMat, first guess at the structure, which DFT may not use (12 atoms): 7 s on 4 vCPUs (Intel Xeon).", "Our DFT code, r²SCAN+rVV10 single point (12 atoms, 24 k-points, spin-polarised): 13 s on 4 vCPUs (AMD EPYC).", "Our DFT code, r²SCAN+rVV10 relaxation, 2 runs (12 atoms): 8 s (24 k-points, 6 steps) and 8 s (108 k-points, 3 steps) on 16 vCPUs (AMD EPYC).", "Our DFT code, r²SCAN+rVV10 single point with band energies, 3 runs (12 atoms, 84 k-points): from 7 s (bands at 30 k-points) to 11 s (bands at 136 k-points) on 16 vCPUs (AMD EPYC), summing to 26 s.", "Together these used 13 vCPU-minutes."]}}